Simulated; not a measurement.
{"formula": "Ta4InAlC2", "space_group": "P-6m2", "property": "plasma frequency and Fermi velocity", "method": {"name": "r²SCAN", "program": "The DFT code and BoltzTraP2 26.3.1", "known_error": "In our tests on 28 metals, its plasma frequencies missed the measured ones by 13% in the median and were mostly too high, most of all in the magnets Fe and FeSn, at 1.7 and 2.6 times the measured."}, "notes": ["BoltzTraP2 interpolated the bands from 144 irreducible k-points. The sums over the Fermi surface are at 300 K, without spin–orbit coupling. The plasma frequency is Drude's, unscreened. All electrons are taken to have one mean free path λ, which isn't calculated. Correlations that make electrons heavier are left out."], "values": {"plasma_frequency_eV": 4.74, "rms_fermi_velocity_1e5_m_per_s": 5.8, "resistivity_times_mean_free_path_1e-16_ohm_m2": 13.7, "lowest_plasma_frequency_eV": 2.52, "highest_plasma_frequency_eV": 5.52, "resistivity_times_mean_free_path_along_best_axis_1e-16_ohm_m2": 10.3, "resistivity_times_mean_free_path_along_worst_axis_1e-16_ohm_m2": 41.4}, "structure": {"cell": {"a": 3.108, "c": 14.228}, "sites": [["Ta", "2g", 0, 0, 0.3443], ["Ta", "2h", "1/3", "2/3", 0.1704], ["In", "1a", 0, 0, 0], ["Al", "1d", "1/3", "2/3", 0.5], ["C", "2i", "2/3", "1/3", 0.2568]], "relaxed_in": "r²SCAN", "starting_structure": "a calculated one from the Open Quantum Materials Database"}, "ground_state": {"method": "r²SCAN", "program": "dft", "energy_above_hull_meV_per_atom": 39, "magnetic_order": "none"}, "notes_on_the_results": {"notes": ["The plasma frequency is 5.52 eV in the ab plane and 2.52 along c, with a root mean square of 4.74. On their own k-mesh, these sums have 0.38 states per eV and atom at the Fermi level.", "The resistivity times λ is 10.3 × 10⁻¹⁶ Ω m² in the ab plane and 41.4 along c, with a harmonic mean of 13.7."]}, "run_times": {"this_property": ["r²SCAN single point with band energies, 2 runs (8 atoms, 507 k-points): 21 s (bands at 81 k-points) and 27 s (bands at 144 k-points) on 4 vCPUs (AMD EPYC).", "r²SCAN single point with band energies (8 atoms, 507 k-points, bands at 320 k-points): 13 s on 16 vCPUs (AMD EPYC).", "BoltzTraP2, band interpolation and Boltzmann transport, 2 runs (8 atoms, 5 bands): 7 s (144 irreducible k-points) and 8 s (81 irreducible k-points) on 4 vCPUs (AMD EPYC).", "Together these used 7.7 vCPU-minutes."]}}